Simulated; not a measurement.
{"formula": "CdAl2Te4", "space_group": "I-4", "property": "point defect", "of": {"defect": "F on Te's site"}, "method": {"name": "r²SCAN+rVV10 supercell at one k-point, searched from several starting structures in PBEsol, corrected for its size, and set against HSE06's band edges", "program": "VASP 6.6.1, with our DFT code for the band edges and the permittivity, and pydefect 0.10.1 for the correction"}, "notes": ["Charges from +1 to −1 were calculated, in a supercell of 56 atoms whose images lie 12.4 Å apart. There, at one mean-value k-point, away from Γ, VASP relaxed eleven defect structures with PBEsol, and then, with r²SCAN+rVV10, the best at each charge that the defect held. A relaxation stops, often at its first step in the second functional, once it is predicted to gain under 4 meV more in the first or 8 meV in the second, and that gain is counted. One that runs out of steps may have up to 50 meV left. The size correction (after Kumagai and Oba) uses a static permittivity of 9.5 to 9.6 by axis.", "F₂ is taken as no richer than at 1000 K and 1 bar, and all else is at 0 K.", "The remaining notes are on the crystal's structure and ground state.", "The gap in r²SCAN+rVV10 is typically 20 to 30% too narrow, by our tests.", "With spin–orbit coupling a gap in r²SCAN+rVV10 is usually too narrow, so it needn't be nearer the real one than the gap without."], "caution": "Some of these results are doubtful; see the notes after them.", "values": {"host_band_gap_eV": 2.57, "stable_charges": [1, -1], "transition_levels": [{"charges": "+1/-1", "above_valence_band_eV": 1.43, "below_conduction_band_eV": 1.14}], "formation_energy_with_fermi_level_at_valence_band_top_eV": {"+1": 0.66, "0": 2.41, "-1": 3.53}, "formation_energy_with_fermi_level_in_mid_gap_eV": 1.95, "growth_for_these_energies": {"favours_the_defect": "most", "chemical_potentials_from_elements_at_0_K_eV": {"F": -5.21, "Te": -0.95}, "in_equilibrium_with": ["elemental Al", "solid CdTe from the Materials Project", "solid AlF₃ from the Materials Project"]}, "capture_of_a_carrier": {"charge_before": 0, "captures": "electron", "zero_phonon_line_eV": 1.45, "relaxation_energy_eV": 0.75, "mean_phonon_energy_meV": 21, "huang_rhys_factor": 35.7, "classical_barrier_to_nonradiative_capture_eV": 0.17, "emission_peak_if_radiative_eV": 0.71, "emission_width_at_300_K_eV": 0.48}}, "structure": {"cell": {"a": 6.193, "c": 11.782}, "sites": [["Cd", "2a", 0, 0, 0], ["Al", "2b", 0, 0, 0.5], ["Al", "2c", 0, 0.5, 0.25], ["Te", "8g", 0.2261, 0.2455, 0.6378]], "relaxed_in": "r²SCAN+rVV10", "starting_structure": "a calculated one from the Materials Project"}, "ground_state": {"method": "r²SCAN+rVV10", "program": "our DFT code", "energy_above_hull_meV_per_atom": 0, "magnetic_order": "none"}, "notes_on_the_results": {"notes": ["Aligned by the mean electrostatic potential, HSE06's valence-band top lies 0.25 eV below r²SCAN+rVV10's, and its conduction-band bottom 0.12 eV above r²SCAN+rVV10's, whose gap is 2.20 eV with the supercell's settings. These values leave out spin–orbit coupling, which narrows the ground state's gap by 0.26 eV. Unless it is said below, a deep level stays put while those edges move, so its depth changes by that edge's shift.", "The level (+1/−1) takes more than one electron at once (negative U), and there the charge 0 lies 0.32 eV higher.", "At a charge of +1, it has 2 Al at 1.88 Å, where Te had 2 Al at 2.63 Å and 1 Cd at 2.83 Å (of which 1 Cd is now 4.24 Å away), and lies 1.3 Å off the site, and one Cd atom has moved 0.7 Å away from the defect's site. At a charge of −1, it has 2 Al at 1.78 to 2.00 Å, where Te had 2 Al at 2.63 Å and 1 Cd at 2.83 Å (of which 1 Cd is now 3.15 Å away), and lies 1.4 Å off the site, and one Al atom has moved 0.8 Å towards the defect's site.", "At a charge of 0 the defect can capture an electron from the conduction-band bottom, which frees 1.45 eV. The atoms then move, by 5.7 amu^½ Å in mass-weighted distance, and give 0.75 eV to phonons, so the emission peaks at 0.71 eV. Of that relaxation, 0.04 eV is the correction for the cell's size, mostly for the ions' polarisation beyond it. The motion and its forces are only those within the cell. By the forces that set off that motion, the phonons' mean energy is 21 meV, and so the Huang–Rhys factor is 36. That makes the band 0.29 eV wide at half its height in the cold, and 0.48 eV at 300 K. The two states' parabolas cross 0.17 eV up, which is the classical barrier to capture without light. Any error in HSE06's gap passes into these energies. This capture is at the level (0/−1), 1.12 eV above the valence-band top and 1.45 eV below the conduction-band bottom. That isn't among the levels above, since the state at a charge of 0 misses being stable by 0.32 eV where it comes nearest. In that state, with one unpaired electron and 52% of the atoms' spin on one Cd, one Al and one Te, it has 2 Al at 1.81 to 2.00 Å, where Te had 2 Al at 2.63 Å and 1 Cd at 2.83 Å (of which 1 Cd is now 3.21 Å away), and lies 1.2 Å off the site. Stiff modes rule the phonons' mean energy, so the Huang–Rhys factor is a lower bound. In our tests in GaN, this method's emission peaks were 0.15 to 0.9 eV too low.", "Only the nearest neighbours are listed, so longer bonds may be left out. HSE06 often makes so wide a gap too narrow, by a few tenths of an eV or, in the widest, by over 2 eV, so levels may lie further from one edge or both than is given, and one just inside the true gap may be missed. The edges' error also passes into the formation energies of charged states, and of those with a shallow or localised carrier."], "on_the_method": {"known_error": "Twenty donors' levels were 0.15 eV from measured ones on average, but the seven deeper than 0.1 eV were 0.4 off and the worst 1.4; formation energies were 0.5 eV off for Schottky and Frenkel pairs, nearly all in halides, and a like calculation of neutral oxygen vacancies was 0.8 eV off."}}, "run_times": {"this_property": ["Our DFT code, r²SCAN single point, 2 runs (7 atoms): 9 s (4×4×4 k-mesh) and 17 s (200 k-points) on 4 vCPUs (AMD EPYC).", "Our DFT code, r²SCAN single point with band energies, 2 runs (7 atoms, 4×4×4 k-mesh): 11 s (bands at 26 k-points) and 18 s (bands at 62 k-points) on 4 vCPUs (AMD EPYC).", "Our DFT code, HSE06 single point with band energies (7 atoms, 4×4×4 k-mesh, bands at 2 k-points): 56 s on 16 vCPUs (AMD EPYC).", "Our DFT code, r²SCAN single point with band energies (7 atoms, 75 k-points, bands at 4 k-points): 9 s on 4 vCPUs (Intel Xeon 6975P-C).", "Our DFT code, r²SCAN DFPT Γ-point phonons, permittivity and Born charges with their ground state (7 atoms, 75 k-points, 7×7×7 k-mesh for the density and further k-points of its own for the field's response): 2.2 min on 4 vCPUs (AMD EPYC 9R45).", "pydefect, finite-size charge corrections, 12 runs: 2 to 4 s each on 4 vCPUs (Intel Xeon), summing to 28 s.", "Its runs, timed or not, include those on the perfect crystal, and any on an element, but not those behind its hull of competing phases."]}}